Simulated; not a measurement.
{"formula": "Sr2FeO4", "space_group": "I4/mmm", "property": "magnetocrystalline anisotropy and orbital moments", "method": {"name": "r²SCAN with spin–orbit coupling, by second variation with a local stand-in for r²SCAN's exchange–correlation kernel in the spins' response", "program": "dft", "known_error": "On 20 ferromagnetic metals in our tests, given their measured structures and orders, it had the measured easy direction for 15 and the anisotropy constant within a factor of two for 10, but another order can reverse its sign."}, "notes": ["These values belong to the calculated collinear order, which may well not be the real one, and another order would have others.", "The finest k-mesh has 4,096 points, with 62 empty bands and a smearing of 0.1 eV.", "An element's sites are numbered as they come in the structure.", "The remaining notes are on the crystal's structure and ground state.", "r²SCAN+U can choose the wrong magnetic order, or give one to a crystal that really has none."], "caution": "The crystal's structure or ground state is in some doubt; see the notes after the results.", "values": {"anisotropy_constant_MJ_per_m3": null}, "structure": {"cell": {"a": 3.855, "c": 12.431}, "sites": [["Sr", "4e", 0, 0, 0.3571], ["Fe", "2a", 0, 0, 0], ["O", "4c", 0, 0.5, 0], ["O", "4e", 0, 0, 0.1569]], "relaxed_in": "r²SCAN+U (U = 2.5 eV on Fe)", "starting_structure": "a calculated one from the Materials Project"}, "ground_state": {"method": "r²SCAN+U", "program": "dft", "energy_above_hull_meV_per_atom": 0, "magnetic_order": "ferromagnetic", "kind_of_order_is_decided_in_this_method": false}, "notes_on_the_results": {"notes": ["None of the figures below is given as a value, since it is an oxide or a halide that comes out as a metal, which is often false and then spoils the anisotropy.", "Spin–orbit coupling is added to the collinear state by second variation. In r²SCAN the spin moments within atomic spheres are Fe 3.16, O1 0.12, O2 0.06 μB. This calculation leaves out the U, so its moments and gap differ from the ground state's. The net spin moment gives μ₀M = 0.48 T.", "The spins come out lying in the plane at right angles to c. Along c they cost 0.0232 meV per magnetic atom more, so K = −0.040 MJ/m³, to within about 0.002 from the k-points and their smearing.", "Orbital moments within atomic spheres, in second variation, with the spins along c and then along a, and positive where parallel to the atom's spin: Fe 0.019 and 0.009; O1 0.003 and 0.001 μB.", "The remaining notes are on the crystal's structure and ground state.", "The magnetic order is undecided, since the lowest states are too close to rank with confidence.", "The Fe ions lie on a symmetry axis and, by a rough count from the net moment, may have their d level partly filled, and no run started from a Jahn–Teller distortion that alternates from ion to ion. So r²SCAN+U could have missed a gap that needs such a distortion, or an order of the orbitals or charges.", "The crystal comes out as a metal with its U, which suits insulators: a U favours moments, and an order of charges or orbitals that would open a gap can be missed."]}, "run_times": {"this_property": ["r²SCAN single point with force-theorem magnetic anisotropy (7 atoms, 512 k-points, spin-polarised): 21 s on 4 vCPUs (AMD EPYC).", "r²SCAN single point with force-theorem magnetic anisotropy (7 atoms, 512 k-points, 4,096-point k-mesh for the non-self-consistent bands, spin-polarised): 49 s on 16 vCPUs (AMD EPYC).", "pymatgen, Ewald sums of magnetic dipoles: 2 s on 4 vCPUs (AMD EPYC).", "Together these used 15 vCPU-minutes."]}}